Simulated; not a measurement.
{"formula": "HoNiSb", "space_group": "F-43m", "property": "relaxed structure and ground state", "method": {"name": "r²SCAN+D3", "program": "our DFT code", "in_general": "The crystal is relaxed with density functional theory in our DFT code, a plane-wave PAW code, using r²SCAN+D3, with spin. That is r²SCAN, a meta-GGA functional, with the D3(BJ) correction for dispersion forces. DFT starts from a learned potential's guess (PET-MAD or PET-OMat) where that lies near the starting structure, and from the starting structure too where the guess goes far. A few collinear magnetic orders are tried wherever a moment survives, and the relaxation keeps the starting symmetry unless such an order lowers it. All this is at 0 K, for perfectly ordered crystals, without zero-point energy, spin–orbit coupling or a Hubbard U. D3 adds an attraction between pairs of atoms, whose strength goes by their elements and their numbers of neighbours. It is used with Becke–Johnson damping and without its three-body term. D4 has one, but its pair terms differ too, since they depend on charges and have other fitted numbers. In the binding between layers, chains or molecules, that difference outweighed the triples in about half of 38 crystals that we compared. For some elements the pairs' strength can change abruptly with the number of neighbours, which put steps of up to 75 meV per atom in the energies of their measured crystals as we scaled the cells. Such steps turned up with Cr, Mn, Fe, Co, Ni, Ge, Mo, Tc, Ru, Pd, In, Sn, W, Re, Tl and Pb, though seldom with some of them.", "caveats": ["Holding 4f in the core leaves false steps in formation energy. Beyond La's own error against measurement, our sesquioxides in plain r²SCAN are bound too weakly by 0.4 eV for each Pr, 0.25 for Nd and 0.1 for Sm, and too strongly by up to 0.1 for Tb to Er and 0.2 for Tm.", "The steps are smaller in alloys. The energy above competing phases mostly cancels these steps. A frozen 4f shell overstates the lanthanides' contraction. In our r²SCAN tests against measured cells, insulators' volumes were typically 2% too large with Pr or Nd and 1 to 2% too small with Dy to Tm, against 0.5% too large with Y, La or Lu.", "Our PAW files hold the 4f electrons of Ho in the core, as those of a trivalent ion, so its 4f moments and levels are left out unless a method treats that shell by name."]}, "notes": ["Ho is calculated as trivalent, with its 4f electrons held in the core, so their moment and levels are left out. Its PAW file is pslibrary's, regenerated by Quantum ESPRESSO 7.5's atomic code with an added f projector that was set by agreement with VASP.", "Holding 4f in the core leaves false steps in formation energy. Beyond La's own error against measurement, our sesquioxides in plain r²SCAN are bound too weakly by 0.4 eV for each Pr, 0.25 for Nd and 0.1 for Sm, and too strongly by up to 0.1 for Tb to Er and 0.2 for Tm. Gd's and Lu's, with 4f in the valence, are 0.15 and 0.2 too weak on that scale. The steps are smaller in alloys. The energy above competing phases mostly cancels these steps. A frozen 4f shell overstates the lanthanides' contraction. In our r²SCAN tests against measured cells, insulators' volumes were typically 2% too large with Pr or Nd and 1 to 2% too small with Dy to Tm, against 0.5% too large with Y, La or Lu.", "The dispersion term of r²SCAN+D3 can change abruptly with an atom's number of neighbours. As we scaled measured crystals' cells, this put steps of up to 15 meV per atom in the energies of some with Ni. We didn't check this crystal or its elements' references for such a step. One could make its cell and energy wrong."], "structure": {"cell": {"a": 6.252}, "sites": [["Ho", "4a", 0, 0, 0], ["Ni", "4c", 0.25, 0.25, 0.25], ["Sb", "4b", 0.5, 0.5, 0.5]], "relaxed_in": "r²SCAN+D3", "starting_structure": "a measured one from the Crystallography Open Database", "before_relaxation": {"space_group": "F-43m", "cell": {"a": 6.29}, "sites": [["Ho", "4a", 0, 0, 0], ["Ni", "4c", 0.25, 0.25, 0.25], ["Sb", "4b", 0.5, 0.5, 0.5]]}}, "values": {"volume_Å3_per_atom": 20.36, "density_g_per_cm3": 9.39, "formation_energy_eV_per_atom": -1.034, "band_gap_eV": 0.41, "least_direct_gap_eV": 1.35, "magnetic_order_without_4f_moments": "none"}, "measured": ["Measured at an unlisted temperature: a = 6.290 Å (Proc. Rare Earth Res. Conf., 11th 2, 642, 1974; COD 1537832). The relaxed volume is 1.8% smaller."], "notes_on_the_results": {"notes": ["Relaxed HoNiSb: space group F-43m, 3 atoms in the primitive cell, 20.36 Å³ per atom, 9.39 g/cm³", "Neighbours: Ho has 4 Ni at 2.71 Å and 6 Sb at 3.13 Å. Ni has 4 Sb at 2.71 Å and 4 Ho at 2.71 Å. Sb has 4 Ni at 2.71 Å and 6 Ho at 3.13 Å.", "Formation energy: −1.034 eV per atom, from hcp Ho (space group P6_3/mmc, with weak ferromagnetic 5d moments in r²SCAN+D3), ferromagnetic fcc Ni (space group Fm-3m) and rhombohedral Sb (space group R-3m).", "Magnetism: no moments survive from a start with parallel spins. Ho's 4f moment is left out, since its 4f electrons are held in the core.", "Band gap (r²SCAN+D3): 0.41 eV, indirect, from Γ to X. The least direct gap is 1.35 eV, at a point near k = (0.17, 0.06, 0). Here k is in the reciprocal axes of the conventional cell."]}, "run_times": {"this_calculation": ["The learned potential PET-OMat, first guess at the structure, which DFT may not use (3 atoms): 7 s on 4 vCPUs (Intel Xeon).", "Our DFT code, r²SCAN+D3 single point, 3 runs (3 atoms): from 6 s (9×9×9 k-mesh) to 9 s (5×5×5 k-mesh, spin-polarised) on 4 vCPUs (Intel Xeon), summing to 22 s.", "Our DFT code, r²SCAN+D3 relaxation (3 atoms, 7×7×7 k-mesh, 5 steps): 16 s on 4 vCPUs (Intel Xeon).", "Our DFT code, r²SCAN+D3 single point with band energies, 3 runs (3 atoms, 7×7×7 k-mesh): from 5 s (bands at 15 k-points) to 7 s (bands at 73 k-points) on 4 vCPUs (Intel Xeon), summing to 18 s.", "s-dftd3, D3 dispersion energies at several volumes (3 atoms): 1 s on 4 vCPUs (AMD EPYC).", "Together these used 4.3 vCPU-minutes."]}}